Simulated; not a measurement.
{"formula": "CsGeSb", "space_group": "P3m1", "property": "refractive index and optical absorption", "method": {"name": "r²SCAN+rVV10 by independent particles, moved to HSE06's gap, without excitons, local fields, phonons or spin–orbit coupling", "program": "dft", "known_error": "In our test on PbTe, whose gap spin–orbit coupling nearly closes, this method falsely made it a solar cell of 28% efficiency."}, "notes": ["Coordinates of k are in the reciprocal axes of the conventional cell.", "The remaining notes are on the crystal's structure and ground state.", "The ground state's two gaps alone don't show whether spin–orbit coupling has inverted the bands.", "With spin–orbit coupling a gap in r²SCAN+rVV10 is usually too narrow, unless the bands are inverted, so it needn't be nearer the real one than the gap without."], "caution": "Some of these results are doubtful; see the notes after them.", "structure": {"cell": {"a": 4.25, "c": 6.779}, "sites": [["Cs", "1a", 0, 0, 0], ["Ge", "1b", "1/3", "2/3", 0.3833], ["Sb", "1c", "2/3", "1/3", 0.5683]], "relaxed_in": "r²SCAN+rVV10", "starting_structure": "a calculated one from the Alexandria database"}, "values": {"refractive_index_at_long_wavelengths": 3.7, "electronic_permittivity": 13.7, "refractive_index_at_589_nm": 3.73, "refractive_index_at_589_nm_by_polarisation": {"across c": 4.0, "along c": 3.12}, "birefringence_at_long_wavelengths": 0.417, "birefringence_at_589_nm": 0.872, "abbe_number": null, "onset_of_direct_absorption_at_1_per_μm_eV": 0.41, "onset_above_band_gap_eV": 0.08, "onset_of_direct_absorption_at_10_per_μm_eV": 1.62, "direct_absorption_at_589_nm_per_μm": 22, "efficiency_of_an_ideal_solar_cell_0.5_μm_thick_by_direct_absorption_percent": 5.9}, "ground_state": {"method": "r²SCAN+rVV10", "program": "dft", "energy_above_hull_meV_per_atom": 75, "magnetic_order": "none"}, "notes_on_the_results": {"notes": ["Spin–orbit coupling takes much of HSE06's least direct gap, so this spectrum, which lacks it, may be far from the real one.", "Every transition is moved up by 0.11 eV, which makes the least direct gap 0.41 eV, as in HSE06. The band gap in HSE06 is 0.33 eV, and without phonons nothing is absorbed between the two.", "The transition across r²SCAN+rVV10's least direct gap, at a point near k = (0.05, 0.01, 0.49), is allowed: its Kane energy 2|p|²/m is 2.09 eV, as a mean over polarisations (2.0 across c and 2.3 along c).", "Up to 7 eV, the mean ε₂, smoothed by 0.1 eV, has peaks of 4.5 at 0.5 eV and 18 at 3.4 eV.", "Light of 589 nm lies above the direct gap, so the index there is the real part of a complex one, which we haven't tested and which can change fast with the wavelength. The mean index rises by 0.0849 from 656 to 486 nm, for an Abbe number of 32.1, which doesn't count, since the crystal absorbs at or near those wavelengths.", "Sunlight (AM1.5G) offers 68.5 mA/cm² above the band gap of 0.33 eV, of which a film 500 nm thick on a mirror, with no reflection at its front, absorbs 65.5 by direct transitions. With only the radiative loss of a perfect absorber with that gap, a film's efficiency would be 5.9%.", "Spin–orbit coupling, which is left out, narrows the least direct gap by 0.18 eV, and may move the onsets by as much. A solar cell's efficiency could be far from this one.", "Spin–orbit coupling may invert these bands, which would make this spectrum's edge false.", "The onsets share the error of HSE06's gap. In our tests on 27 semiconductors to which it gave under 1 eV, HSE06 missed the measured gap by 0.2 eV on average.", "The remaining notes are on the crystal's structure and ground state.", "In r²SCAN+rVV10, a gap as narrow as this crystal's is often half the real one, or less."]}, "run_times": {"this_property": ["HSE06 single point with band energies, 5 runs (3 atoms, 196 k-points): from 25 s (bands at 5 k-points) to 35 s (bands at 21 k-points) on 16 vCPUs (Intel Xeon), summing to 2.5 min.", "r²SCAN+rVV10 single point with independent-particle optics (3 atoms, 384 k-points, 38 bands, k·p interpolation between the k-points): 38 s on 4 vCPUs (Intel Xeon).", "r²SCAN+rVV10 single point with independent-particle optics (3 atoms, 384 k-points, 1 k-point for the optics, 5 empty bands): 23 s on 4 vCPUs (Intel Xeon).", "Together these used 44 vCPU-minutes."]}}